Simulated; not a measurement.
{"formula": "Bi2O3", "space_group": "P-42_1c", "property": "point defect", "of": {"defect": "Pb on Bi's site"}, "method": {"name": "HSE06 supercell at one k-point, with the atoms held where r²SCAN left them after a search in PBEsol, and corrected for its size", "program": "VASP 6.6.1, with our DFT code for the band gap and the permittivities, and pydefect 0.10.1 for the correction", "known_error": "Only two deep acceptors' levels were checked, which were 0.06 and 0.13 eV deeper than measured."}, "notes": ["Charges from +1 to −1 were calculated, in a supercell of 60 atoms whose images lie 9.7 Å apart. There, at one mean-value k-point, away from Γ, VASP relaxed nine defect structures with PBEsol, and then, with r²SCAN, the best at each charge that the defect held. A relaxation stops, often at its first step in the second functional, once it is predicted to gain under 4 meV more in the first or 8 meV in the second, and that gain is counted. One that runs out of steps may have up to 50 meV left. The size correction (after Kumagai and Oba) uses a static permittivity of 19 to 42 by axis.", "Spin–orbit coupling is left out, and could move a level in the 6p shell of Pb by half an eV or more, though hardly one in its 6s shell.", "Only the nearest neighbours are listed, so longer bonds may be left out.", "In such a compound of Bi, HSE06's gap may be too wide as well as too narrow, and the levels' depths err with it.", "The remaining notes are on the crystal's structure and ground state.", "A real form can lie above another if it is made at high pressure or temperature. DFT can also misrank two forms, as r²SCAN puts rutile above anatase, and hcp Co above bcc.", "With spin–orbit coupling a gap in r²SCAN is usually too narrow, so it needn't be nearer the real one than the gap without."], "structure": {"cell": {"a": 7.851, "c": 5.637}, "sites": [["Bi", "8e", 0.0271, 0.2586, 0.243], ["O", "4d", 0, 0.5, 0.4018], ["O", "8e", 0.1794, 0.2111, 0.5467]], "relaxed_in": "r²SCAN", "starting_structure": "a measured one from the Crystallography Open Database"}, "values": {"host_band_gap_eV": 2.68, "stable_charges": [1, -1], "transition_levels": [{"charges": "+1/-1", "above_valence_band_eV": 1.11, "below_conduction_band_eV": 1.56}]}, "ground_state": {"method": "r²SCAN", "program": "our DFT code", "energy_above_hull_meV_per_atom": 8, "magnetic_order": "none"}, "notes_on_the_results": {"notes": ["VASP then ran HSE06 on four of the defect's structures and on the perfect cell, with the atoms held. Those are the states that were stable in r²SCAN or might become so, and the hybrid hasn't tested any other charge. The valence-band top is the perfect cell's highest level, moved by r²SCAN's step from its k-point to the true top, and the gap of 2.7 eV is HSE06's by our DFT code. These values leave out spin–orbit coupling, which narrows the ground state's gap by 0.17 eV.", "As the Fermi level rises through the gap, the defect's charge goes from +1 to −1. (+1/−1) lies 1.11 eV above the valence-band top and 1.56 eV below the conduction-band bottom. It takes more than one electron at once (negative U), and there the charge 0 lies 0.19 eV higher.", "Counting from the valence-band top, the study from r²SCAN's energies, in the same gap, has (+1/−1) at 1.11 eV.", "At a charge of −1, it has 4 O at 2.26 to 2.53 Å, where Bi had 4 O at 2.11 to 2.38 Å. At a charge of +1, it has 5 O at 2.10 to 2.30 Å, where Bi had 4 O at 2.11 to 2.38 Å, and lies 0.3 Å off the site.", "The remaining notes are on the crystal's structure and ground state.", "The crystal lies 8 meV per atom above another structure of this formula, a measured one (COD 1526458) in space group P2_1/c.", "Without spin–orbit coupling, a wide gap in r²SCAN of an oxide of Bi is typically within about 10% of the measured edge of absorption."]}, "run_times": {"this_property": ["Our DFT code, r²SCAN single point (20 atoms, 24 k-points): 14 s on 4 vCPUs (AMD EPYC).", "Our DFT code, HSE06 single point (20 atoms, 36 k-points): 66 s on 16 vCPUs (AMD EPYC).", "Our DFT code, r²SCAN single point with band energies (20 atoms, 54 k-points, bands at 4 k-points): 16 s on 4 vCPUs (AMD EPYC).", "Our DFT code, r²SCAN DFPT Γ-point phonons, permittivity and Born charges with their ground state (20 atoms, 48 k-points, further k-points of its own for the field's response): 80 s on 16 vCPUs (AMD EPYC).", "pydefect, finite-size charge corrections, 20 runs: 2 to 3 s each on 4 vCPUs, summing to 46 s.", "Its runs, timed or not, include those on the perfect crystal, and the semilocal search for the defect's structures."]}}